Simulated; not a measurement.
{"formula": "GeSe2", "space_group": "I-42d", "property": "point defect", "of": {"defect": "interstitial Ge"}, "method": {"name": "r²SCAN+rVV10 supercell at one k-point, searched from several starting structures in PBEsol, corrected for its size, and set against HSE06's band edges, with the energies of the states that are stable or nearly so from a larger supercell of 96 atoms", "program": "VASP 6.6.1, with our DFT code for the band edges and the permittivity, and pydefect 0.10.1 for the correction", "known_error": "This sort of defect wasn't checked systematically, but donors' levels deeper than 0.1 eV were 0.4 eV from measured ones on average, and anion vacancies' 0.6 eV; formation energies were 0.5 eV off for Schottky and Frenkel pairs, nearly all in halides, and a like calculation of neutral oxygen vacancies was 0.8 eV off; those tests had no larger supercell."}, "notes": ["Charges from +4 to −2 were calculated, in a supercell of 48 atoms whose images lie 11.6 Å apart. There, at one mean-value k-point, away from Γ, VASP relaxed 35 defect structures with PBEsol, and then, with r²SCAN+rVV10, the best at each charge that the defect held. A relaxation stops, often at its first step in the second functional, once it is predicted to gain under 4 meV more in the first or 8 meV in the second, and that gain is counted. One that runs out of steps may have up to 50 meV left. The size correction (after Kumagai and Oba) uses a static permittivity of 9.4 to 10.5 by axis.", "The remaining notes are on the crystal's structure and ground state.", "The gap in r²SCAN+rVV10 is typically 20 to 30% too narrow, by our tests."], "caution": "Some of these results are doubtful; see the notes after them.", "values": {"host_band_gap_eV": 2.37, "stable_charges": [2, 0, -1, -2], "transition_levels": [{"charges": "+2/0", "above_valence_band_eV": 1.15, "below_conduction_band_eV": 1.22}, {"charges": "0/-1", "above_valence_band_eV": 1.8, "below_conduction_band_eV": 0.57}, {"charges": "-1/-2", "above_valence_band_eV": 1.81, "below_conduction_band_eV": 0.56}], "formation_energy_with_fermi_level_at_valence_band_top_eV": {"+4": 0.26, "+3": 0.25, "+2": -0.38, "+1": 0.97, "0": 1.92, "-1": 3.72, "-2": 5.53}, "formation_energy_with_fermi_level_in_mid_gap_eV": 1.92, "growth_for_these_energies": {"favours_the_defect": "most", "chemical_potentials_from_elements_at_0_K_eV": {"Ge": -0.06}, "in_equilibrium_with": ["solid GeSe from Alexandria"]}, "opposite_growth": {"chemical_potentials_from_elements_at_0_K_eV": {"Ge": -0.9}, "in_equilibrium_with": ["elemental Se"], "adds_to_formation_energy_eV": 0.84}, "unpaired_electrons": {"+2": 0, "0": 0, "-1": 1, "-2": 0}, "capture_of_a_carrier": {"charge_before": 1, "captures": "hole", "zero_phonon_line_eV": 1.35, "relaxation_energy_eV": 0.87, "mean_phonon_energy_meV": 15, "huang_rhys_factor": 57.8, "classical_barrier_to_nonradiative_capture_eV": 0.07, "emission_peak_if_radiative_eV": null, "emission_width_at_300_K_eV": null}}, "structure": {"cell": {"a": 5.796, "c": 9.631}, "sites": [["Ge", "4a", 0, 0, 0], ["Se", "8d", 0.2475, 0.25, 0.125]], "relaxed_in": "r²SCAN+rVV10", "starting_structure": "a calculated one from the Materials Project"}, "ground_state": {"method": "r²SCAN+rVV10", "program": "our DFT code", "energy_above_hull_meV_per_atom": 0, "magnetic_order": "none"}, "notes_on_the_results": {"notes": ["Aligned by the mean electrostatic potential, HSE06's valence-band top lies 0.26 eV below r²SCAN+rVV10's, and its conduction-band bottom 0.30 eV above r²SCAN+rVV10's, whose gap is 1.80 eV with the supercell's settings. Unless it is said below, a deep level stays put while those edges move, so its depth changes by that edge's shift.", "With r²SCAN+rVV10, VASP also relaxed the states that are stable or nearly so in a larger supercell, of 96 atoms whose images lie 15.1 Å apart, and corrected them likewise. That changed their energies by −0.03 eV at +2, −0.06 eV at +1, +0.02 eV at 0, +0.07 eV at −1 and +0.18 eV at −2. The results include those changes, while the structures, the relaxation that follows a capture and any other state's energy are the first cell's. Counting from the valence-band top, the first cell alone gave (+2/0) at 1.12 eV; (0/−2) at 1.73 eV.", "The level (+2/0) takes more than one electron at once (negative U), and there the charge +1 lies 0.20 eV higher.", "At a charge of +2, it has 5 Se at 2.65 to 3.23 Å. At a charge of 0, it has 3 Se at 2.46 to 2.99 Å and 1 Ge at 2.51 Å, and one Se atom has moved 1.0 Å away from it. At a charge of −1, with one unpaired electron and 66% of the atoms' spin on one Ge and two Se, it has 3 Se at 2.45 to 2.99 Å and 1 Ge at 2.48 Å, and 2 Se atoms have moved 0.6 to 0.8 Å off their sites. At a charge of −2, it has 2 Se at 2.48 Å and 1 Ge at 2.49 Å, and 2 Se atoms have moved 0.8 to 1.0 Å off their sites.", "At a charge of +4 it or the atoms near it can rearrange, but the best such structure that was found misses being stable by 0.64 eV where it comes nearest: it has 4 Se at 2.47 Å.", "From its element at 0 K, whatever else that would form, it costs 0.06 eV less.", "At a charge of +1 the defect can capture a hole from the valence-band top, which frees 1.35 eV. The atoms then move, by 8.6 amu^½ Å in mass-weighted distance, and give 0.87 eV to phonons, so the emission peaks at 0.49 eV. Of that relaxation, 0.06 eV is the correction for the cell's size, mostly for the ions' polarisation beyond it. The motion and its forces are only those within the cell. By the forces that set off that motion, the phonons' mean energy is 15 meV, and so the Huang–Rhys factor is 58. That makes the band 0.27 eV wide at half its height in the cold, and 0.51 eV at 300 K. The two states' parabolas cross 0.07 eV up, which is the classical barrier to capture without light. Any error in HSE06's gap passes into these energies. This capture is at the level (+2/+1), 1.35 eV above the valence-band top and 1.02 eV below the conduction-band bottom. That isn't among the levels above, since the state at a charge of +1 misses being stable by 0.20 eV where it comes nearest. In that state, with one unpaired electron and 82% of the atoms' spin on one Ge and three Se, it has 6 Se at 2.61 to 3.17 Å, and 3 Se atoms have moved 0.6 to 0.7 Å off their sites. Stiff modes rule the phonons' mean energy, so the Huang–Rhys factor is a lower bound. By these energies so much of what the capture frees goes to phonons that it would hardly give light, so its peak and width are only for information. In our tests in GaN, this method's emission peaks were 0.15 to 0.9 eV too low.", "At a charge of 0 and −2 at least one starting structure didn't settle, or rearranged the whole cell, and is left out.", "With the Fermi level less than 0.19 eV above the valence-band top its energy is below zero, so it would form until it had pushed the Fermi level back.", "At a charge of +3, where it isn't stable, the last carriers may be the band's own, which only so small a cell holds near the defect. The size correction reaches 3.1 eV in the first supercell, so the energy at a charge of +4 and +3 is less sure. The charge −1 is stable by only 0.01 eV, which is within this method's error, so it may not be stable at all. Each charge's spin was chosen in PBEsol, at a k-point that splits degenerate levels, so a higher one may be the true one. Only the nearest neighbours are listed, so longer bonds may be left out."]}, "run_times": {"this_property": ["Our DFT code, r²SCAN single point, 2 runs (6 atoms): 5 s (75 k-points) and 11 s (245 k-points) on 4 vCPUs (Intel Xeon 6975P-C).", "Our DFT code, r²SCAN single point with band energies, 3 runs (6 atoms): from 4 s (5×5×5 k-mesh, bands at 4 k-points) to 8 s (75 k-points, bands at 29 k-points) on 4 vCPUs, summing to 18 s.", "Our DFT code, HSE06 single point with band energies (6 atoms, 75 k-points, bands at 8 k-points): 40 s on 16 vCPUs (AMD EPYC).", "Our DFT code, r²SCAN DFPT Γ-point phonons, permittivity and Born charges with their ground state (6 atoms, 5×5×5 k-mesh, 5×5×5 k-mesh for the density and further k-points of its own for the field's response): 64 s on 4 vCPUs (Intel Xeon 6975P-C).", "pydefect, finite-size charge corrections, 39 runs: 2 to 3 s each on 4 vCPUs, summing to 84 s.", "Its runs, timed or not, include those on the perfect crystal, and any on an element, but not those behind its hull of competing phases."]}}